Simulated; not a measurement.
{"step": "cyclo[CH(SiI3)CHCHCHCH]* → (Cp)* + SiI3*", "abbreviations": {"Cp": "cyclopentadienyl, C5H5"}, "face": "CoSi₂(110)", "about": "Part of a network of reactions for the thermal atomic layer deposition of CoSi2 on itself. The slab was cut from the crystal at rev-vdW-DF2's lattice (a = 5.349 Å), and is 7.6 Å thick, with its lowest 60% of atoms held and Co and Si outermost. In rev-vdW-DF2 its surface energy is 16% above that of the lowest face that was tried, (111), at chemical potentials midway between those of the film's equilibria with its two neighbouring solids. In rev-vdW-DF2's tests of this slab with Cl, CO and an adatom, a finer k-mesh than the energies' moved an energy of adsorption by up to 0.03 eV (1.8%), a wider cell (where the site was the same) by 0.02 eV (1.3%), and more held layers by 0.03 eV (1.8%), where the percentages are of those energies' mean size.", "method": "Plane-wave PAW DFT in our DFT code. rev-vdW-DF2 made the structures and vibrations, from starts that learned potentials proposed, and r²SCAN+rVV10, optB88-vdW and RPBE are single points on those structures. optB88-vdW is close kin to rev-vdW-DF2, so their agreement shows little, and RPBE has no dispersion, so it binds large fragments too weakly. A star marks what is adsorbed. Each fragment is alone in its cell on a clean face, where a film that grows is crowded and rough. Energies are electronic, with no zero-point energy unless they say so. The slab is Co30Si60, with its lowest 54 atoms held, in a cell of 1.21 nm² by 27.5 Å, with a dipole correction. Its k-mesh is 2×2 shifted for structures and 3×3 shifted for energies, which are extrapolated from a Gaussian smearing of 0.2 eV. Each energy had a search for lower electronic states. rev-vdW-DF2's also tested for a magnet, and the other methods have spin only where it found one. Wavenumbers are with the slab held still, so by the reduced mass the stretch of a bond to one of its atoms is too low, by up to about half where that atom is much the lighter. Reactants and products are each at their lowest found, and apart, from runs that aren't among those timed here. For a metal complex that any cycle doses, a whole silane, H2, O2, O3 and N2O, that is only among the forms in which it lands from the gas. Free molecules and solids were relaxed in rev-vdW-DF2 too, in cells and meshes of their own, and each method has one cutoff for them and the slab. Atoms count as bonded within 1.22 times the sum of their covalent radii plus 0.1 Å, and hollows of different stacking aren't told apart.", "search": "The learned potential PET-MAD began 18 scans and 40 guesses with the bonds half made, and refined the lowest, which it also tried at 24 other places. Another learned potential climbed from 32 copies of the lowest tops. DFT tried 4 of the lowest paths, and a lower one may exist. Moves between sites and conformers are taken to be faster than the step. One calculator jumped between all these structures, which is the likely cause of any warning on its trajectory's energy.", "known_errors": ["Against 15 barriers of small molecules on Ru, Rh, Ir and NiAl, derived from measurements (three are those of functionals that match molecular beams, one of them RPBE), the mean absolute error was 0.41 eV (46% of the mean size) in rev-vdW-DF2, 0.50 (55%) in r²SCAN+rVV10, 0.35 (39%) in optB88-vdW and 0.16 (18%) in RPBE. On average rev-vdW-DF2 put the 7 from the gas 0.56 eV (77%) too low, the 5 splittings on the surface 0.29 eV (31%) too low and the 3 recombinations 0.28 eV (22%) too high. In rev-vdW-DF2, 29 differences between them of over 0.2 eV (0.87 on average) were 58% off, and 86% had the right sign. So rev-vdW-DF2 missed our pass mark (0.2 eV and 25%, with differences under 50% off and 85% right in sign). RPBE met it. Trends between faces are barely tested. No measured case had a halogen, a precursor or a large ligand, or was on Mo or a silicide.", "A random 162 steps were searched again on PET-MAD alone, about three times as hard and from another seed. In rev-vdW-DF2 its top was over 0.1 eV lower (about 14% of a typical barrier) in 24, and that much higher in 11. Only 10 of the lower ones were converged saddles that lead to the products, and those were at most 0.5 eV lower.", "As a test of the program alone, VASP made r²SCAN+rVV10 single points on the same structures for 1099 steps of smaller fragments without spin. Its barriers differed from our DFT code's by a mean 0.004 eV (0.6% of their mean size), and by at most 0.03."], "outcome": "The top is a saddle that was converged on DFT's forces, with a negative curvature along its mode. DFT relaxations from its two sides gave the structures before and after it. Those could stop at 0.05 eV/Å, so either may be a shelf and no true minimum.", "top_above_the_reactants_eV": {"rev-vdW-DF2": 0.85, "r²SCAN+rVV10": 1.11, "optB88-vdW": 0.76, "RPBE": 0.94, "range": "0.35 eV, 38% of their mean size (0.35 eV without RPBE)"}, "top_above_the_free_molecule_eV": {"rev-vdW-DF2": -0.91, "r²SCAN+rVV10": -0.91, "optB88-vdW": -0.96, "RPBE": 1.01, "range": "1.97 eV, 208% of their mean size (0.05 eV without RPBE)", "signs": "differ, but only by RPBE's"}, "reaction_energy_eV": {"rev-vdW-DF2": -1.08, "r²SCAN+rVV10": -1.12, "optB88-vdW": -1.03, "RPBE": -0.88, "range": "0.24 eV, 23% of their mean size (0.09 eV without RPBE)", "signs": "agree"}, "rates": {"about": "By transition-state theory, at kT/h over the highest in free energy of the top and the two sides, with no tunnelling, diffusion or count of equivalent paths. Where two fragments meet, a constant is per site, and is to be multiplied by both coverages. The adsorbate's atoms vibrate harmonically on a rigid slab, with imaginary modes and those under 50 cm⁻¹ raised to that, which understates the entropy of what is loosely bound.", "°C": [200, 300, 400], "forward": {"rev-vdW-DF2_zero_point_change_to_the_top_eV": -0.06, "rev-vdW-DF2_prefactor_over_the_top_at_300_°C_per_s": "1.6e+14", "log10_rate_constant_per_s": {"rev-vdW-DF2": [5.7, 7.3, 8.4], "r²SCAN+rVV10": [2.9, 5.0, 6.4], "optB88-vdW": [6.7, 8.1, 9.1], "RPBE": [4.7, 6.5, 7.7], "range": [3.8, 3.1, 2.7], "range_without_RPBE": [3.8, 3.1, 2.7]}}, "backward": {"rev-vdW-DF2_zero_point_change_to_the_top_eV": -0.01, "rev-vdW-DF2_prefactor_over_the_top_at_300_°C_per_s": "9.8e+13", "log10_rate_constant_per_s": {"rev-vdW-DF2": [-6.5, -2.9, -0.3], "r²SCAN+rVV10": [-9.8, -5.6, -2.6], "optB88-vdW": [-5.1, -1.7, 0.7], "RPBE": [-5.3, -1.9, 0.5], "range": [4.7, 3.9, 3.3], "range_without_RPBE": [4.7, 3.9, 3.3]}}, "from_the_gas": {"about": "Of an ideal gas that is trapped at every collision, and then either leaves or takes this step, on 15 sites a nm².", "collisions_per_site_and_s_at_10_Pa": [3700.0, 3400.0, 3100.0], "log10_chance_per_collision": {"rev-vdW-DF2": [0.0, 0.0, -0.1], "r²SCAN+rVV10": [0.0, 0.0, -0.1], "optB88-vdW": [0.0, 0.0, 0.0], "RPBE": [-17.2, -15.2, -13.7], "range": [17.2, 15.2, 13.7], "range_without_RPBE": [0.0, 0.0, 0.1]}}}, "in_rev-vdW-DF2": {"apart": {"cyclo[CH(SiI3)CHCHCHCH]*": "I to 1 Co; C to 1 Si (×2); C to 1 Co (×2)", "(Cp)*": "C to 1 Co; C to 1 Si (×3); C to 1 Co and 1 Si", "SiI3*": "I to 1 Co; Si to 1 Co and 1 Si; I to 1 Si"}, "along_the_path": {"before": {"eV_against_the_top_on_the_structures_mesh": -0.42, "parting_Si2–C5_Å": 1.91, "bonded": "I to 1 Co; C to 1 Co; C to 1 Si"}, "top": {"eV_against_the_top_on_the_structures_mesh": 0.0, "parting_Si2–C5_Å": 2.36, "bonded": "I to 1 Co; C to 1 Co; C to 1 Si"}, "after": {"eV_against_the_top_on_the_structures_mesh": -1.04, "parting_Si2–C5_Å": 5.88, "bonded": "I to 1 Co (×2); I to 1 Si; C to 1 Co (×2); C to 1 Si"}}, "at_the_top": {"bonds_to_the_slab_Å": {"I1–Co(s)": [2.64], "C7–Co(s)": [2.21], "C13–Si(s)": [2.04]}, "own_bonds_Å": {"I1–Si2": 2.67, "Si2–I3": 2.53, "Si2–I4": 2.66, "Si2–C5": 2.36, "C5–C7": 1.45, "C7–C9": 1.45, "C9–C11": 1.37, "C5–C13": 1.49, "C11–C13": 1.47}, "bader_charge_e": -0.73, "bader_charges_e": {"I1": -0.29, "Si2": 0.9, "I3": -0.39, "I4": -0.33, "C5": -0.19, "C7": -0.13, "C9": -0.04, "C11": -0.05, "C13": -0.46}, "work_function_eV": {"clean": 5.09, "with_it": 4.96}, "d_band_centre_of_the_bonded_atoms_when_clean_eV": -1.17, "largest_move_of_a_slab_atom_Å": 0.38, "wavenumbers_cm-1": "171i 17 26 29 36 47 57 73 89 102 108 123 183 189 240 243 299 305 474 592 740 751 792 825 872 892 919 970 995 1027 1033 1083 1220 1251 1298 1352 1470 3002 3023 3090 3116 3133", "structure_Å": "I1 0.00 0.00 2.75; Si2 2.45 0.42 3.72; I3 2.15 -0.16 6.17; I4 3.55 -1.77 2.70; C5 3.47 1.62 1.95; H6 2.97 0.87 1.33; C7 4.89 1.65 2.26; H8 5.45 0.75 2.52; C9 5.14 2.93 2.88; H10 6.09 3.21 3.34; C11 4.03 3.73 2.76; H12 3.95 4.77 3.09; C13 3.00 3.03 1.99; H14 1.94 3.26 2.14; Co(s) 0.21 -0.05 0.12; Co(s) 5.29 1.66 0.08; Si(s) 3.45 3.28 0.01"}}, "notes": ["cyclo[CH(SiI3)CHCHCHCH]* is taken as it lands from the gas, with no full bond from its Si to the slab. A form with one may be much lower, and may be the one in which it lands on another face."], "run_times": ["a search for a fragment's poses with the learned potential PET-MAD (104 atoms): 1,171 s on 16 vCPUs (AMD EPYC).", "a search for a step's saddles with the learned potential PET-MAD (104 atoms): 2,772 s on 16 vCPUs (Intel Xeon).", "rev-vdW-DF2 search for a saddle and its ends in our DFT code, with the learned potential PET-MAD choosing the steps, 2 runs (104 atoms): 894 to 1,776 s each on 16 vCPUs (AMD EPYC, Intel Xeon).", "rev-vdW-DF2 relaxation of a slab in our DFT code (90 atoms): 25 s on 16 vCPUs (AMD EPYC).", "rev-vdW-DF2 single point on a slab in our DFT code, with a search for lower electronic states, 3 runs (90 to 104 atoms): 54 to 509 s each on 16 vCPUs (AMD EPYC, Intel Xeon).", "r²SCAN+rVV10 single point on a slab in our DFT code, with a search for lower electronic states, 2 runs (90 to 104 atoms): 262 to 437 s each on 16 vCPUs (Intel Xeon).", "optB88-vdW single point on a slab in our DFT code, with a search for lower electronic states, 2 runs (90 to 104 atoms): 47 to 86 s each on 16 vCPUs (AMD EPYC).", "RPBE single point on a slab in our DFT code, with a search for lower electronic states, 2 runs (90 to 104 atoms): 65 to 111 s each on 16 vCPUs (AMD EPYC, Intel Xeon).", "searches for saddles and their ends with a learned potential, and not DFT (104 atoms): 26 s on one shared H100.", "rev-vdW-DF2 force constants of an adsorbate by finite differences in our DFT code, 3 runs (104 atoms): 461 to 1,975 s each on 16 vCPUs (AMD EPYC, Intel Xeon)."]}